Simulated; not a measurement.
{"formula": "BaCa2BiAs", "space_group": "P4mm", "property": "orbital make-up of the electronic states", "method": {"name": "r²SCAN+rVV10, with Löwdin's projections of the states", "program": "our DFT code", "known_error": "In our tests on 61 crystals, our DFT code and VASP agreed within 0.05 eV on a centre and 1 point on a share nine times in ten, but another choice of orbitals often changes a share by 10 to 60% of itself, and typically moves a centre by 0.1 eV, or by 0.3 for an early metal's d and 0.7 for a metal's p."}, "notes": ["Our DFT code projects the states on free atoms' orbitals, made orthogonal by Löwdin's method, and our own script averages over energy, so counts and shares are approximate.", "A shell's centre is the mean energy of the middle 80% of its filled states, over all its element's atoms, and its marks are the means around their 10% and 90% points. Its count includes its share of the bonds, so a formally empty shell has one too.", "Energies are from the valence-band top, and states are counted down to −17 eV. A shell may have gaps between its marks, so its centre is a mean and needn't be a level. Weight in a distant band can pull a mark far out, and the centre too.", "The shares of the highest filled and the lowest empty state are means over any states that are degenerate with them. Those within 0.3 eV can differ, since a flatter band nearby can outweigh that state.", "The rest of the states lies in shells that aren't named, such as most elements' outer s, or in no orbital, as between the atoms. At the lowest empty state it is so large that the named shells are a poor description. Most metals' empty p shells aren't projected on, so their neighbours' counts and shares take in part of that weight.", "The empty d shells of Ba and Ca are projected on for the shares, and not for the counts.", "The d shells of Ba and Ca are wide enough to take in part of the neighbours' states, so their weight in the filled states can be too high.", "These states are calculated without spin–orbit coupling, which would split Ba 5p and Bi 6p.", "The remaining notes are on the crystal's structure and ground state.", "Without spin–orbit coupling, the gap in r²SCAN+rVV10 of a compound of Pb, Bi or Po can be far wider than the real one, as it is in PbTe and Bi₂Te₃.", "With spin–orbit coupling a gap in r²SCAN+rVV10 is usually too narrow, so it needn't be nearer the real one than the gap without."], "values": {"filled_shells": {"Ba 5p": {"electrons_per_atom": 6.0, "centre_eV": -13.34, "lower_mark_eV": -13.4, "upper_mark_eV": -13.3}, "Bi 6s": {"electrons_per_atom": 1.8, "centre_eV": -9.16, "lower_mark_eV": -9.3, "upper_mark_eV": -9.1}, "Bi 6p": {"electrons_per_atom": 4.9, "centre_eV": -0.56, "lower_mark_eV": -1.6, "upper_mark_eV": -0.2}, "As 4s": {"electrons_per_atom": 1.8, "centre_eV": -9.09, "lower_mark_eV": -9.3, "upper_mark_eV": -8.8}, "As 4p": {"electrons_per_atom": 5.0, "centre_eV": -1.0, "lower_mark_eV": -1.8, "upper_mark_eV": -0.4}}, "shares_within_0.3_eV_of_the_valence_band_top_percent": {"Bi 6p": 59, "Ca 3d": 16, "As 4p": 14, "Ba 5d": 6, "the rest": 3}, "shares_within_0.3_eV_of_the_conduction_band_bottom_percent": {"Ba 5d": 41, "Ca 3d": 12, "Bi 6s": 7, "Bi 6p": 3, "As 4s": 2, "As 4p": 2, "the rest": 33}, "shares_of_the_highest_filled_state_percent": {"Bi 6p": 59, "Ca 3d": 20, "As 4p": 18, "Bi 6s": 1, "the rest": 2}, "shares_of_the_lowest_empty_state_percent": {"Bi 6s": 17, "As 4s": 6, "Ba 5d": 4, "Ca 3d": 4, "Bi 6p": 2, "As 4p": 2, "the rest": 64}}, "structure": {"cell": {"a": 5.318, "c": 7.054}, "sites": [["Ba", "1a", 0, 0, 0], ["Ca", "2c", 0.5, 0, 0.4284], ["Bi", "1b", 0.5, 0.5, 0.1457], ["As", "1a", 0, 0, 0.5571]], "relaxed_in": "r²SCAN+rVV10", "starting_structure": "a calculated one from the Alexandria database"}, "ground_state": {"method": "r²SCAN+rVV10", "program": "our DFT code", "energy_above_hull_meV_per_atom": 101, "magnetic_order": "none"}, "notes_on_the_results": {"notes": ["The highest energy at which Ba 5p holds most of the states is −13.28 eV, and the next band begins 3.70 eV above that."]}, "run_times": {"this_property": ["Our DFT code, r²SCAN+rVV10 single point with density of states, 2 runs (5 atoms, 100 k-points, 968-point k-mesh for the density of states): 14 to 17 s each on 16 vCPUs (AMD EPYC).", "Of these, the runs added for the analysis of the shells (methods run: r²SCAN+rVV10) used 3.7 vCPU-minutes.", "Of these, the runs added for the analysis of the band edges (methods run: r²SCAN+rVV10) used 4.5 vCPU-minutes.", "A calculation may also rest on runs that weren't added for it."]}}